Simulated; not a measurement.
{"material": "ZrO2 with Y on 12.5% of the cation sites and compensating vacancies on 3.12% of the O sites, as a (001) film at +2% biaxial strain", "series": ["ZrO2 with 2n Y on cation sites and n anion vacancies, in a cell of 32 formula units, as a (001) film at +2% strain: the number n changes", "Fluorite oxides with 4 Y on cation sites and 2 anion vacancies, in a cell of 32 formula units, as a (001) film at +2% strain: the host changes", "ZrO2 with 4 X on cation sites and 2 anion vacancies, in a cell of 32 formula units, as a (001) film at +2% strain: the element X changes", "ZrO2 with 4 Y on cation sites and 2 anion vacancies, in a cell of 32 formula units, as a (001) film: the strain changes"], "method": "Plane-wave PAW DFT in our DFT code, with static nuclei, in a neutral periodic cell of 32 formula units, Zr28Y4O62. Structures were searched with the learned potential PET-MAD, which also proposed the steps, and relaxed on r²SCAN+rVV10's forces at the k-point (¼, ¼, ¼). Values in r²SCAN, PBEsol and LDA are each relaxed again in that functional, on its own lattice, and HSE06's are single points on the r²SCAN+rVV10 structures. Energies, gaps and charges are taken on four k-points that include Γ, after a search for lower electronic states, which also tries spin in the main method, and in the others if the gap is narrow. A gap is between the last filled and the first empty level there, a defect's included. The smooth cutoff is centred at 570 eV, or 510 eV in HSE06. The film is a bulk cell with no surfaces, whose plane is held at this strain from the same composition's stress-free polar phase (positive is tensile). It can stretch and shear out of that plane. The polar phase's long axis is a, its polar and spacer layers alternate along b, and its polar axis is c. Space groups are those of the pure oxides. Each phase was tested for a plateau by relaxing its atoms further, towards 0.001 eV/Å, and then its cell if they moved, and any fall of over 0.5 meV per formula unit was kept. The cations are in one fixed quasi-random arrangement. Coordinations are Hoppe's effective ones, with their weighted bond lengths. PET-MAD tried each compensating vacancy or guest anion on each site in turn, separately in each stress-free phase. With several such vacancies that reaches only a few of their arrangements, so a phase's lowest one may lie several to tens of meV per formula unit under the one that is given. The search for the tetragonal phase leans against forms in which Hf and Zr lose their eighth bond, and of two searches for a sevenfold phase, one that keeps it whole is preferred to one that half collapses. Each rival phase is clamped to the same plane, in the lowest of the orientations that fit it best. The polar phase has the film's named orientation, and is listed again in its own lowest one, which is the fair match for its rivals. Lattices are in the first one's axes. The orientations that are tried follow the pure phase's shape and symmetry, so with dopants or vacancies an untried one can lie lower. The other methods keep the main one's orientations, which needn't be their lowest, as the functionals differ in how far they favour a denser one. A phase that wasn't found may last in an orientation that fits less well. Two cells' levels are lined up by the mean electrostatic potential at their O atoms. There is no vibrational, surface or interface energy.", "known_errors": ["The checks against measurements give mean differences, for r²SCAN+rVV10 unless another method is named. Our marks were set beforehand. A value's is in brackets, and changes between compositions or stresses have to be within 50% of their size, with 80% going the right way.", "The polar phase's lattice constants, against measured ones of HfO2 with Ce, Y or Zr and of ZrO2: 0.6% off on 16 values (mark 1%). This met our marks.", "The HSE06 gap, against a film of Hf0.5Zr0.5O2: 6% too high on 1 value (mark 10%). This met our marks.", "The tetragonal phase's energy over the monoclinic's at 0 K, against the heats of that change in hot HfO2 and ZrO2: 28% too high on 2 values (mark 30%); the change is 98% off. This missed our marks.", "Whether the dopants with which one lab found a high remanent polarisation (Y, La, Sr, Ba, Nd, Sm and Er) favour polar over monoclinic HfO2, at 6.25%, more than those with a low one (Al, Ga, In, Mg, Co and Ni): 42 of 42 pairs go the right way. This met our marks. The order within either group wasn't tested.", "Which way HfO2's phases move with more Y, Sr, Ba, Mg or Ce, against experiment: 5 of 6 go the right way. This met our marks. The wrong one is Mg's.", "Other dopants weren't checked, nor the effects of vacancies or strain.", "VASP's r²SCAN+rVV10 differs by 6% on 23 energies (of 36 meV per formula unit on average).", "In undoped crystals, on 33 energies (of 47 meV per formula unit on average), the differences from the RPA are 6% for r²SCAN+rVV10, 33% for r²SCAN, 13% for PBEsol, 35% for LDA and 50% for HSE06.", "A doped cell's stress-free phases are searched twice, the second time harder. So a lower form may remain.", "Another quasi-random arrangement of the dopants changed 84 energies between phases by 24% on average, and 28 meV per formula unit at most."], "doubts": ["Some of these results are doubtful; see the notes after them."], "lowest_of_these": {"r²SCAN+rVV10": "monoclinic", "r²SCAN": "monoclinic", "PBEsol": "monoclinic", "LDA": "monoclinic", "HSE06": "monoclinic"}, "phases": {"polar orthorhombic (Pca2₁)": {"search": "PET-MAD relaxed 17 starts, of which 17 kept this phase, and r²SCAN+rVV10 refined 1.", "r²SCAN+rVV10": {"a_b_c_A": [5.388, 5.203, 5.089], "angles_deg": [89.5, 90.0, 90.0], "volume_per_cation_site_A3": 35.67, "by_element": {"Y": {"coordination": 6.8, "bond_A": 2.314, "bader_charge_e": 2.26}, "Zr": {"coordination": 6.4, "bond_A": 2.149, "bader_charge_e": 2.68}, "O": {"coordination": 3.3, "bond_A": 2.161, "bader_charge_e": -1.36}}, "mean_anion_shifts_from_fluorite_A": {"tetragonal_along_a": 0.337, "polar_along_c": 0.234, "antipolar_along_c": 0.234}, "mean_stress_in_the_plane_GPa": 7.5, "rms_shift_from_the_pure_phase_A": 0.16}, "r²SCAN": {"a_b_c_A": [5.404, 5.215, 5.105], "angles_deg": [89.5, 90.0, 90.0]}, "PBEsol": {"a_b_c_A": [5.374, 5.191, 5.074], "angles_deg": [89.4, 90.0, 90.0]}, "LDA": {"a_b_c_A": [5.324, 5.157, 5.032], "angles_deg": [89.5, 89.9, 90.0]}, "gap_eV": {"r²SCAN+rVV10": 3.83, "r²SCAN": 3.9, "PBEsol": 3.43, "LDA": 3.38, "HSE06": 4.93}, "lowest_sites_found": [{"what": "anion vacancy", "bonded_sites": ["Zr", "Zr", "Zr"], "nearest_dopant_A": 3.4, "nearest_vacancy_A": 7.1}, {"what": "anion vacancy", "bonded_sites": ["Zr", "Zr", "Zr"], "nearest_dopant_A": 4.5, "nearest_vacancy_A": 7.1}]}, "monoclinic (P2₁/c)": {"search": "PET-MAD relaxed 20 starts, of which 20 kept this phase, and r²SCAN+rVV10 refined 2.", "r²SCAN+rVV10": {"a_b_c_A": [5.388, 5.203, 5.182], "angles_deg": [89.9, 99.1, 90.0], "volume_per_cation_site_A3": 35.87, "by_element": {"Y": {"coordination": 6.6, "bond_A": 2.276, "bader_charge_e": 2.24}, "Zr": {"coordination": 6.5, "bond_A": 2.136, "bader_charge_e": 2.67}, "O": {"coordination": 3.4, "bond_A": 2.149, "bader_charge_e": -1.35}}, "mean_stress_in_the_plane_GPa": 0.7}, "r²SCAN": {"a_b_c_A": [5.404, 5.215, 5.198], "angles_deg": [89.9, 99.2, 90.0]}, "PBEsol": {"a_b_c_A": [5.374, 5.191, 5.178], "angles_deg": [89.9, 99.5, 90.0]}, "LDA": {"a_b_c_A": [5.324, 5.157, 5.139], "angles_deg": [89.9, 99.5, 90.0]}, "gap_eV": {"r²SCAN+rVV10": 3.97, "r²SCAN": 4.0, "PBEsol": 3.52, "LDA": 3.48, "HSE06": 5.06}, "last_filled_and_first_empty_levels'_shifts_from_the_polar_phase_eV": {"HSE06": [-0.03, 0.11]}, "lowest_sites_found": [{"what": "anion vacancy", "bonded_sites": ["Y", "Zr", "Zr"], "nearest_dopant_A": 2.1, "nearest_vacancy_A": 5.5}, {"what": "anion vacancy", "bonded_sites": ["Zr", "Zr", "Zr"], "nearest_dopant_A": 3.6, "nearest_vacancy_A": 5.5}]}, "antipolar orthorhombic (Pbca)": {"search": "PET-MAD relaxed 18 starts, of which 18 kept this phase, and r²SCAN+rVV10 refined 1.", "r²SCAN+rVV10": {"a_b_c_A": [5.388, 5.203, 5.011], "angles_deg": [89.8, 90.8, 90.0], "volume_per_cation_site_A3": 35.12, "by_element": {"Y": {"coordination": 6.7, "bond_A": 2.3, "bader_charge_e": 2.25}, "Zr": {"coordination": 6.5, "bond_A": 2.152, "bader_charge_e": 2.68}, "O": {"coordination": 3.4, "bond_A": 2.163, "bader_charge_e": -1.36}}, "mean_stress_in_the_plane_GPa": 6.0}, "r²SCAN": {"a_b_c_A": [5.404, 5.215, 5.025], "angles_deg": [89.8, 90.8, 90.0]}, "PBEsol": {"a_b_c_A": [5.374, 5.191, 4.999], "angles_deg": [89.8, 90.8, 90.0]}, "LDA": {"a_b_c_A": [5.324, 5.157, 4.962], "angles_deg": [89.8, 90.7, 90.0]}, "gap_eV": {"r²SCAN+rVV10": 4.15, "r²SCAN": 4.18, "PBEsol": 3.66, "LDA": 3.64, "HSE06": 5.25}, "last_filled_and_first_empty_levels'_shifts_from_the_polar_phase_eV": {"HSE06": [-0.08, 0.25]}, "lowest_sites_found": [{"what": "anion vacancy", "bonded_sites": ["Y", "Zr", "Zr"], "nearest_dopant_A": 2.0, "nearest_vacancy_A": 5.2}, {"what": "anion vacancy", "bonded_sites": ["Zr", "Zr", "Zr"], "nearest_dopant_A": 3.5, "nearest_vacancy_A": 5.2}]}, "tetragonal (P4₂/nmc)": {"search": "PET-MAD relaxed 19 starts, of which 19 kept this phase, and r²SCAN+rVV10 refined 4.", "r²SCAN+rVV10": {"a_b_c_A": [5.388, 5.203, 5.079], "angles_deg": [90.1, 89.8, 90.0], "volume_per_cation_site_A3": 35.6, "by_element": {"Y": {"coordination": 6.9, "bond_A": 2.329, "bader_charge_e": 2.26}, "Zr": {"coordination": 6.3, "bond_A": 2.146, "bader_charge_e": 2.68}, "O": {"coordination": 3.3, "bond_A": 2.163, "bader_charge_e": -1.36}}, "mean_stress_in_the_plane_GPa": 7.6, "rms_shift_from_the_pure_phase_A": 0.36, "share_of_Hf_and_Zr_with_eight_bonds_of_those_that_vacancies_allow": 0.14}, "r²SCAN": {"a_b_c_A": [5.404, 5.215, 5.098], "angles_deg": [90.0, 89.8, 90.0]}, "PBEsol": {"a_b_c_A": [5.374, 5.191, 5.071], "angles_deg": [90.0, 89.8, 90.0]}, "LDA": {"a_b_c_A": [5.324, 5.157, 5.019], "angles_deg": [90.3, 89.5, 90.0]}, "gap_eV": {"r²SCAN+rVV10": 4.23, "r²SCAN": 4.25, "PBEsol": 3.74, "LDA": 3.73, "HSE06": 5.36}, "last_filled_and_first_empty_levels'_shifts_from_the_polar_phase_eV": {"HSE06": [-0.04, 0.39]}, "lowest_sites_found": [{"what": "anion vacancy", "bonded_sites": ["Zr", "Zr", "Zr", "Zr"], "nearest_dopant_A": 4.2, "nearest_vacancy_A": 6.6}, {"what": "anion vacancy", "bonded_sites": ["Zr", "Zr", "Zr", "Zr"], "nearest_dopant_A": 4.3, "nearest_vacancy_A": 6.6}]}, "best-oriented polar": {"search": "PET-MAD relaxed 18 starts, of which 18 kept this phase, and r²SCAN+rVV10 refined 2.", "r²SCAN+rVV10": {"a_b_c_A": [5.388, 5.203, 5.044], "angles_deg": [89.5, 90.0, 90.0], "volume_per_cation_site_A3": 35.35, "by_element": {"Y": {"coordination": 6.8, "bond_A": 2.311, "bader_charge_e": 2.26}, "Zr": {"coordination": 6.4, "bond_A": 2.144, "bader_charge_e": 2.68}, "O": {"coordination": 3.3, "bond_A": 2.156, "bader_charge_e": -1.35}}, "mean_stress_in_the_plane_GPa": 4.9}, "r²SCAN": {"a_b_c_A": [5.404, 5.215, 5.058], "angles_deg": [89.4, 90.0, 90.0]}, "PBEsol": {"a_b_c_A": [5.374, 5.191, 5.031], "angles_deg": [89.4, 90.0, 90.0]}, "LDA": {"a_b_c_A": [5.324, 5.157, 4.992], "angles_deg": [89.4, 90.0, 90.0]}, "gap_eV": {"r²SCAN+rVV10": 3.88, "r²SCAN": 3.95, "PBEsol": 3.48, "LDA": 3.44, "HSE06": 4.98}, "last_filled_and_first_empty_levels'_shifts_from_the_polar_phase_eV": {"HSE06": [-0.02, 0.04]}}, "non-polar orthorhombic (Pbcn)": {"not_found": "It wasn't found without stress, so it wasn't tried as a film."}}, "r²SCAN+rVV10_structure_of_the_polar_phase": {"cell_A": [[10.777, 0.0, 0.0], [0.0, 10.407, 0.0], [0.006, 0.092, 10.178]], "fractional_positions": {"Y": "0.0089 0.0045 0.0057; 0.2363 0.5087 0.2559; 0.5070 0.5106 0.5045; 0.4875 0.7453 0.7518", "Zr": "0.0189 0.0038 0.5014; 0.0047 0.2338 0.2558; 0.9882 0.2406 0.7532; 0.0133 0.5038 0.9983; 0.0108 0.5030 0.5041; 0.9846 0.7410 0.2503; 0.9834 0.7382 0.7514; 0.2389 0.0020 0.2503; 0.2359 0.0065 0.7521; 0.2643 0.2389 0.9989; 0.2703 0.2409 0.5016; 0.2347 0.5062 0.7529; 0.2610 0.7383 0.9993; 0.2458 0.7395 0.5165; 0.5122 0.0043 0.9988; 0.5305 0.0357 0.5067; 0.4818 0.2436 0.2423; 0.4847 0.2495 0.7543; 0.5185 0.5044 0.9957; 0.4857 0.7391 0.2295; 0.7346 0.0105 0.2491; 0.7351 0.0037 0.7450; 0.7563 0.2312 0.9818; 0.7739 0.2483 0.4926; 0.7239 0.5307 0.2612; 0.7366 0.5065 0.7455; 0.7670 0.7388 0.9919; 0.7647 0.7481 0.5018", "O": "0.1432 0.1393 0.1299; 0.1234 0.1381 0.3796; 0.1437 0.1345 0.6253; 0.1154 0.1442 0.8732; 0.0543 0.4010 0.1715; 0.1745 0.4003 0.4387; 0.0667 0.4032 0.6794; 0.1787 0.4038 0.9299; 0.1269 0.6474 0.1240; 0.1022 0.6391 0.3829; 0.1272 0.6344 0.6306; 0.1120 0.6361 0.8748; 0.0714 0.9057 0.1918; 0.1901 0.9053 0.4256; 0.0733 0.8962 0.6687; 0.1815 0.8969 0.9168; 0.3892 0.1044 0.1234; 0.3763 0.0937 0.3764; 0.3966 0.1221 0.6252; 0.3622 0.1064 0.8743; 0.3242 0.3351 0.1685; 0.4221 0.3395 0.4103; 0.3195 0.3449 0.6754; 0.4315 0.3411 0.9269; 0.3923 0.6037 0.1245; 0.3676 0.6631 0.3799; 0.3657 0.6086 0.6294; 0.3592 0.6038 0.8817; 0.3207 0.8416 0.1775; 0.3257 0.8604 0.6547; 0.4275 0.8426 0.9391; 0.6380 0.1372 0.1184; 0.6246 0.1528 0.3699; 0.6454 0.1497 0.6203; 0.6111 0.1364 0.8694; 0.5884 0.4015 0.1701; 0.6866 0.4084 0.4181; 0.5718 0.4067 0.6857; 0.6820 0.3993 0.9231; 0.6310 0.6471 0.1207; 0.6153 0.6538 0.3662; 0.6440 0.6415 0.6217; 0.6206 0.6305 0.8771; 0.5682 0.9097 0.1770; 0.6696 0.9092 0.4194; 0.5765 0.9191 0.6626; 0.6768 0.8998 0.9161; 0.8781 0.1509 0.1294; 0.8711 0.1049 0.3743; 0.8958 0.1112 0.6231; 0.8564 0.1078 0.8693; 0.9277 0.3482 0.4060; 0.8237 0.3471 0.6649; 0.9247 0.3414 0.9263; 0.8762 0.6018 0.1281; 0.8582 0.6165 0.3784; 0.8864 0.6106 0.6252; 0.8640 0.6013 0.8743; 0.8230 0.8545 0.1652; 0.9300 0.8459 0.4251; 0.8215 0.8461 0.6712; 0.9251 0.8312 0.9189"}}, "notes_on_the_results": {"doubts": ["Of two searches for the stress-free polar phase, before any neutral vacancy was added, the less distorted cell was kept, which lay 15% of the way to another phase or variant. The other, at 28%, was 20 meV per formula unit lower in r²SCAN+rVV10.", "The cell that is listed as tetragonal is so only on average. It has distorted with the cell's own period, and only 14% of the Hf and Zr that could have eight bonds keep them. An undistorted tetragonal phase would lie higher."]}, "run_times": ["one phase's search with PET-MAD, and its r²SCAN+rVV10 relaxations in our DFT code, 5 runs (94 atoms): 1,100 to 2,334 s each on 4 vCPUs (AMD EPYC).", "one phase's search with PET-MAD, and its r²SCAN+rVV10 relaxations in our DFT code, 5 runs (94 atoms): 1,841 to 5,815 s each on 8 vCPUs (AMD EPYC).", "tighter r²SCAN+rVV10 relaxations of the phases in our DFT code, 6 runs (94 atoms): 48 to 101 s each on 8 vCPUs (AMD EPYC 9755, Intel Xeon).", "one phase's r²SCAN+rVV10 relaxations in our DFT code as a clamped film, with starts and steps from PET-MAD, 5 runs (94 atoms): 141 to 388 s each on 8 vCPUs (AMD EPYC, AMD EPYC 9755, Intel Xeon).", "r²SCAN+rVV10 single points in our DFT code, with a search for lower electronic states and Bader charges (94 atoms): 1,765 s on 8 vCPUs (AMD EPYC 9755).", "the phases, bands and saddle relaxed again in r²SCAN, in our DFT code, with steps from PET-MAD (94 atoms): 1,217 s on 8 vCPUs (AMD EPYC 9755).", "tighter r²SCAN relaxations of the phases in our DFT code (94 atoms): 378 s on 8 vCPUs (AMD EPYC 9755).", "r²SCAN single points in our DFT code, with a search for lower electronic states (94 atoms): 683 s on 8 vCPUs (AMD EPYC 9755).", "the phases, bands and saddle relaxed again in PBEsol, in our DFT code, with steps from PET-MAD (94 atoms): 1,421 s on 8 vCPUs (AMD EPYC 9755).", "tighter PBEsol relaxations of the phases in our DFT code (94 atoms): 175 s on 8 vCPUs (AMD EPYC 9755).", "PBEsol single points in our DFT code, with a search for lower electronic states (94 atoms): 123 s on 8 vCPUs (AMD EPYC 9755).", "the phases, bands and saddle relaxed again in LDA, in our DFT code, with steps from PET-MAD (94 atoms): 837 s on 8 vCPUs (AMD EPYC 9755).", "tighter LDA relaxations of the phases in our DFT code (94 atoms): 238 s on 8 vCPUs (AMD EPYC 9755).", "LDA single points in our DFT code, with a search for lower electronic states (94 atoms): 139 s on 8 vCPUs (AMD EPYC 9755).", "HSE06 single points in our DFT code, with a search for lower electronic states, 3 runs (94 atoms): 12 to 52 s each on one H100."]}